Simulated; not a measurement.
{"formula": "NaLa2PaSe6", "space_group": "R3", "property": "refractive index and optical absorption", "method": {"name": "r²SCAN+rVV10 by independent particles, moved to HSE06's gap, without excitons, local fields, phonons or spin–orbit coupling", "program": "dft", "known_error": "In our tests on 54 crystals with direct gaps over 1.2 eV, it missed the refractive index measured below the gap by 3% on average, while Abbe numbers were about a quarter too high, and absorption near the edge was often only half the measured."}, "notes": ["The onsets share the error of HSE06's gap. In our three tests on gaps that end in an empty f level, HSE06 without spin–orbit coupling lay 0 to 1.1 eV above the measured optical gap.", "Coordinates of k are in the reciprocal axes of the conventional cell.", "The remaining notes are on the crystal's structure and ground state.", "Few compounds of Pa have been made, so a missing competing phase is likelier than usual.", "The gap in r²SCAN+rVV10 is typically 20 to 30% too narrow, by our tests.", "With spin–orbit coupling a gap in r²SCAN+rVV10 is usually too narrow, so it needn't be nearer the real one than the gap without."], "caution": "Some of these results are doubtful; see the notes after them.", "values": {"refractive_index_at_long_wavelengths": 2.44, "electronic_permittivity": 5.96, "refractive_index_at_589_nm": 2.64, "refractive_index_at_589_nm_by_polarisation": {"across c": 2.64, "along c": 2.62}, "birefringence_at_long_wavelengths": 0.022, "birefringence_at_589_nm": 0.018, "abbe_number": 8.4, "onset_of_direct_absorption_at_1_per_μm_eV": 2.92, "onset_above_band_gap_eV": 0.05, "onset_of_direct_absorption_at_10_per_μm_eV": 3.16, "direct_absorption_at_589_nm_per_μm": 0, "efficiency_of_an_ideal_solar_cell_0.5_μm_thick_by_direct_absorption_percent": 5.0}, "structure": {"cell": {"a": 7.436, "c": 19.291}, "sites": [["Na", "3a", 0, 0, 0], ["La", "3a", 0, 0, 0.2068], ["La", "3a", 0, 0, 0.7178], ["Pa", "3a", 0, 0, 0.5125], ["Se", "9b", 0.0035, 0.3802, 0.7703], ["Se", "9b", 0.042, 0.6604, 0.2703]], "relaxed_in": "r²SCAN+rVV10", "starting_structure": "a calculated one from the Alexandria database"}, "ground_state": {"method": "r²SCAN+rVV10", "program": "dft", "energy_above_hull_meV_per_atom": 84, "magnetic_order": "none"}, "notes_on_the_results": {"notes": ["Every transition is moved up by 0.89 eV, which makes the least direct gap 2.91 eV, as in HSE06. The band gap in HSE06 is 2.86 eV, and without phonons nothing is absorbed between the two.", "The transition across r²SCAN+rVV10's least direct gap, at the zone-boundary point k = (0.5, 0, 0.5), is weak: its Kane energy 2|p|²/m is 0.01 eV, as a mean over polarisations. The first transition at that point whose mean Kane energy is 1 eV or more lies 2.69 eV higher.", "Up to 10 eV, the mean ε₂, smoothed by 0.1 eV, has peaks of 6.0 at 3.5 eV, 8.0 at 5.6 eV and 6.7 at 7.4 eV.", "Sunlight (AM1.5G) offers 2.6 mA/cm² above the band gap of 2.86 eV, of which a film 500 nm thick on a mirror, with no reflection at its front, absorbs 2.1. With only the radiative loss of a perfect absorber with that gap, a film's efficiency would be 5.0%.", "If p, d or f levels of Pa form a band edge, spin–orbit coupling mixes them, which can brighten a weak or forbidden transition, though not one that parity forbids. r²SCAN+rVV10 misplaces the f levels of La and Pa, so the transitions from or to them are unreliable.", "Spin–orbit coupling, which is left out, narrows the least direct gap by 0.16 eV, and may move the onsets by as much."]}, "run_times": {"this_property": ["HSE06 single point with band energies (10 atoms, 3×3×3 k-mesh, bands at 4 k-points): 81 s on 16 vCPUs (Intel Xeon).", "r²SCAN+rVV10 single point with independent-particle optics (10 atoms, 4×4×4 k-mesh, 160 bands, k·p interpolation between the k-points): 2.7 min on 4 vCPUs (Intel Xeon).", "r²SCAN+rVV10 single point with independent-particle optics (10 atoms, 4×4×4 k-mesh, 1 k-point for the optics, 56 empty bands): 1.8 min on 4 vCPUs (Intel Xeon).", "Together these used 40 vCPU-minutes."]}}